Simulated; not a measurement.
{"formula": "NaBF4", "space_group": "Cmcm", "property": "Seebeck coefficient against doping and temperature", "of": {"carriers": "holes"}, "method": {"name": "Boltzmann equation at a constant relaxation time, on r²SCAN's bands with spin–orbit coupling", "program": "The DFT code and BoltzTraP2 26.3.1", "known_error": "In our only tests with gaps over 1 eV in r²SCAN, on three oxides and TiCoSb, whose gaps reach 2.2 eV, it fell short of all 14 measured coefficients, typically by a third."}, "notes": ["BoltzTraP2 interpolated the bands from 123 k-points that symmetry leaves distinct, and misses further points near the edges by about 1 meV.", "Each mass is that of one parabolic band with as many holes and the same conductivity or Seebeck coefficient.", "The values without an axis are for grains of all orientations side by side.", "While one sign of carrier conducts, the coefficient depends on how the relaxation time changes with energy, and not on its length. The second set of values has scattering in proportion to the density of states, which in doped crystals missed measurements by more, nearly always falling short, and sometimes had the wrong sign.", "Doping only moves the Fermi level in the static crystal's bands, which is crude at 10²¹ per cm³. Phonon drag and polarons are left out, and whether the crystal can be so doped or so heated isn't calculated.", "The remaining notes are on the crystal's structure and ground state.", "The gap of a halide in r²SCAN is typically 25 to 35% too narrow, by our tests."], "caution": "Some of these results are doubtful; see the notes after them.", "values": {"net_doping_per_cm3": [1e+18, 1e+19, 1e+20, 1e+21], "seebeck_coefficient_microvolt_per_K": {"300 K": [826, 627, 430, 238], "600 K": [896, 697, 499, 301], "900 K": [923, 725, 526, 328]}, "seebeck_coefficient_with_scattering_by_density_of_states_microvolt_per_K": {"300 K": [746, 548, 352, 174], "600 K": [861, 663, 465, 272], "900 K": [902, 704, 506, 308]}, "seebeck_coefficient_by_axis_microvolt_per_K": {"a": {"300 K": [818, 620, 423, 234], "600 K": [893, 694, 496, 299], "900 K": [919, 721, 523, 324]}, "b": {"300 K": [840, 642, 444, 251], "600 K": [904, 705, 507, 309], "900 K": [928, 729, 531, 332]}, "c": {"300 K": [808, 610, 412, 214], "600 K": [874, 675, 477, 279], "900 K": [922, 724, 526, 329]}}, "conductivity_over_relaxation_time_1e18_per_ohm_m_s": {"300 K": [0.0035, 0.035, 0.35, 3.3], "600 K": [0.0027, 0.027, 0.27, 2.6], "900 K": [0.0022, 0.022, 0.22, 2.1]}, "conductivity_over_relaxation_time_by_axis_1e18_per_ohm_m_s": {"a": {"300 K": [0.0054, 0.054, 0.53, 5.0], "600 K": [0.004, 0.04, 0.4, 3.9], "900 K": [0.0032, 0.032, 0.32, 3.1]}, "b": {"300 K": [0.0039, 0.039, 0.39, 3.9], "600 K": [0.0033, 0.033, 0.33, 3.3], "900 K": [0.0028, 0.028, 0.28, 2.7]}, "c": {"300 K": [0.0012, 0.012, 0.12, 1.1], "600 K": [0.00074, 0.0074, 0.073, 0.7], "900 K": [0.00056, 0.0056, 0.056, 0.54]}}, "fermi_level_below_the_valence_band_top_eV": {"300 K": [-0.18, -0.12, -0.06, 0.0], "600 K": [-0.42, -0.31, -0.19, -0.06], "900 K": [-0.69, -0.51, -0.33, -0.15]}, "conductivity_mass_in_electron_masses": {"300 K": [8.1, 8.1, 8.1, 8.4], "600 K": [10, 10, 11, 11], "900 K": [13, 13, 13, 13]}, "seebeck_mass_in_electron_masses": {"300 K": [13, 13, 13, 13], "600 K": [11, 11, 11, 11], "900 K": [9.3, 9.3, 9.3, 9.1]}, "highest_power_factor_over_relaxation_time_1e10_W_per_m_K2_s": {"300 K": 19, "600 K": 24, "900 K": 23}, "doping_at_that_power_factor_per_cm3": {"300 K": 1e+21, "600 K": 1e+21, "900 K": 1e+21}, "seebeck_coefficient_at_that_power_factor_microvolt_per_K": {"300 K": 238, "600 K": 301, "900 K": 328}, "gap_of_these_bands_eV": 9.11}, "structure": {"cell": {"a": 6.772, "b": 6.082, "c": 6.77}, "sites": [["Na", "4c", 0, 0.1481, 0.25], ["B", "4c", 0, 0.6515, 0.25], ["F", "8f", 0, 0.213, 0.5824], ["F", "8g", 0.1679, 0.5174, 0.25]], "relaxed_in": "r²SCAN", "starting_structure": "a measured one from the Crystallography Open Database"}, "ground_state": {"method": "r²SCAN", "program": "dft", "energy_above_hull_meV_per_atom": 0, "magnetic_order": "none"}, "notes_on_the_results": {"notes": ["The holes are so heavy that they may hop rather than move in bands, which the calculation assumes.", "The bands have a gap of 9.11 eV, against a gap of 9.11 eV without spin–orbit coupling.", "Within 0.3 eV of their top, the valence bands have maxima at the zone-boundary point k = (1, 0, 0) (one valley), at the zone-boundary point k = (0.5, 0.5, 0) (2 valleys, 0.03 eV lower), at the zone-boundary point k = (1, 0, 0.5) (one valley, 0.03 eV lower), at a point near k = (0, 0.81, 0.1) (2 valleys, 0.12 eV lower) and further off at other points. Here k is in the reciprocal axes of the conventional cell. Valleys with a barrier of under 15 meV between them count as one.", "The highest power factor is sought among the dopings of 10¹⁷ to 10²¹ per cm³ that give the coefficient the carriers' own sign, and leave the Fermi level within 0.5 eV of the gap. At 300, 600 and 900 K it is still rising at one of those limits."]}, "run_times": {"this_property": ["r²SCAN+SOC single point with band energies, 3 runs (12 atoms, 72 k-points): from 8 s (bands at 55 k-points) to 9 s (bands at 83 k-points) on 16 vCPUs (AMD EPYC), summing to 25 s.", "BoltzTraP2, band interpolation and Boltzmann transport (12 atoms, 12 bands, 123 irreducible k-points): 7 s on 4 vCPUs (Intel Xeon).", "BoltzTraP2, band interpolation and search for valleys (12 atoms, 12 bands, 123 irreducible k-points): 3 s on 4 vCPUs (Intel Xeon).", "Together these used 7.3 vCPU-minutes."]}}